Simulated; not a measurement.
{"formula": "Y2AlB2", "space_group": "Cmmm", "property": "plasma frequency and Fermi velocity", "method": {"name": "r²SCAN", "program": "The DFT code and BoltzTraP2 26.3.1", "known_error": "In our tests on 28 metals, its plasma frequencies missed the measured ones by 13% in the median and were mostly too high, most of all in the magnets Fe and FeSn, at 1.7 and 2.6 times the measured."}, "notes": ["BoltzTraP2 interpolated the bands from 399 irreducible k-points. The sums over the Fermi surface are at 300 K, without spin–orbit coupling. The plasma frequency is Drude's, unscreened. All electrons are taken to have one mean free path λ, which isn't calculated. Correlations that make electrons heavier are left out."], "structure": {"cell": {"a": 3.311, "b": 12.839, "c": 3.878}, "sites": [["Y", "4i", 0, 0.1369, 0], ["Al", "2c", 0.5, 0, 0.5], ["B", "4j", 0, 0.2793, 0.5]], "relaxed_in": "r²SCAN", "starting_structure": "a calculated one from the Open Quantum Materials Database"}, "values": {"plasma_frequency_eV": 3.6, "rms_fermi_velocity_1e5_m_per_s": 5.0, "resistivity_times_mean_free_path_1e-16_ohm_m2": 20.6, "lowest_plasma_frequency_eV": 2.94, "highest_plasma_frequency_eV": 4.37, "resistivity_times_mean_free_path_along_best_axis_1e-16_ohm_m2": 14.3, "resistivity_times_mean_free_path_along_worst_axis_1e-16_ohm_m2": 26.8}, "ground_state": {"method": "r²SCAN", "program": "dft", "energy_above_hull_meV_per_atom": 71, "magnetic_order": "none"}, "notes_on_the_results": {"notes": ["The plasma frequency is 4.37 eV along a, 3.33 along b and 2.94 along c, with a root mean square of 3.60. On their own k-mesh, these sums have 0.33 states per eV and atom at the Fermi level.", "The resistivity times λ is 14.3 × 10⁻¹⁶ Ω m² along a, 26.2 along c and 26.8 along b, with a harmonic mean of 20.6."]}, "run_times": {"this_property": ["r²SCAN single point with band energies, 3 runs (5 atoms, 540 k-points): from 10 s (bands at 320 k-points) to 18 s (bands at 399 k-points) on 4 vCPUs (AMD EPYC), summing to 41 s.", "BoltzTraP2, band interpolation and Boltzmann transport, 2 runs (5 atoms, 4 bands): 6 s (168 irreducible k-points) and 8 s (399 irreducible k-points) on 4 vCPUs (Intel Xeon).", "Together these used 3.7 vCPU-minutes."]}}